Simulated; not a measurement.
{"formula": "KLi4AlO4", "space_group": "P2_1/c", "property": "band gap under pressure", "method": {"name": "r²SCAN, from cells of slightly less and more volume with the shape and atoms relaxed, at 0 K", "program": "dft", "known_error": "In our tests of r²SCAN on nine mostly stiff crystals without moments, the gap's dE/d ln V was on average 1.0 eV from the measured one and its dE/dP 7 meV per GPa, though a soft crystal's error per GPa can be many times that."}, "notes": ["The remaining notes are on the crystal's structure and ground state.", "The gap in r²SCAN is typically 20 to 30% too narrow, by our tests."], "values": {"gap_slope_with_pressure_meV_per_GPa": 119, "gap_slope_with_log_volume_eV": -7.82, "least_direct_gap_slope_with_log_volume_eV": -7.82, "hydrostatic_bulk_modulus_GPa": 65.6}, "structure": {"cell": {"a": 5.514, "b": 15.331, "c": 10.985, "beta": 109.67}, "sites": [["K", "4e", 0.0489, 0.073, 0.1673], ["K", "4e", 0.4062, 0.7026, 0.2733], ["Li", "4e", 0.0607, 0.5772, 0.0427], ["Li", "4e", 0.0884, 0.6231, 0.7712], ["Li", "4e", 0.1073, 0.7389, 0.4777], ["Li", "4e", 0.2144, 0.1613, 0.6261], ["Li", "4e", 0.3113, 0.5205, 0.9232], ["Li", "4e", 0.328, 0.6205, 0.6276], ["Li", "4e", 0.3587, 0.0661, 0.9772], ["Li", "4e", 0.4718, 0.1535, 0.4924], ["Al", "4e", 0.1899, 0.2268, 0.8799], ["Al", "4e", 0.3841, 0.0165, 0.7033], ["O", "4e", 0.038, 0.1341, 0.9211], ["O", "4e", 0.0485, 0.0366, 0.6394], ["O", "4e", 0.0661, 0.2371, 0.7091], ["O", "4e", 0.0982, 0.1814, 0.4497], ["O", "4e", 0.4414, 0.5639, 0.1017], ["O", "4e", 0.4498, 0.6099, 0.8251], ["O", "4e", 0.4706, 0.7157, 0.5515], ["O", "4e", 0.4981, 0.0031, 0.1314]], "relaxed_in": "r²SCAN", "starting_structure": "a calculated one from the Materials Project"}, "ground_state": {"method": "r²SCAN", "program": "dft", "energy_above_hull_meV_per_atom": 3, "band_gap_eV": 4.92, "magnetic_order": "none"}, "notes_on_the_results": {"notes": ["With 2% less and more volume (steps of 0.02 in ln V), and the shape and atoms relaxed, the pressure changes by +1.37 and −1.25 GPa, which is a bulk modulus of 65.6 GPa. Each 1% of volume changes a by 0.23%, b by 0.60% and c by 0.19%, and the angles too.", "The r²SCAN gap changes by +156 meV when squeezed and by −157 meV when stretched, so dE/d ln V is −7.82 eV and dE/dP is 119.2 meV per GPa.", "The gap stays direct, so the least direct gap has nearly the same slope."]}, "run_times": {"this_property": ["r²SCAN relaxation in a fixed cell, 7 runs (80 atoms, 48 k-points): from 41 s (2 steps) to 2.1 min (5 steps) on 16 vCPUs (Intel Xeon), summing to 8.8 min.", "r²SCAN single point with band energies, 3 runs (80 atoms, 12 k-points, bands at 46 k-points): 28 to 73 s each on 16 vCPUs (Intel Xeon), summing to 2.3 min.", "Together these used 2.9 vCPU-hours."]}}